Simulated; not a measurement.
{"property": "binding energies and charge levels of a defect pair", "host": "zinc-blende GaAs", "formula": "GaAs", "space_group": "F-43m", "defect": "Si on a site of As next to a vacancy of Ga", "symbol": "Si_As–v_Ga", "method": "The defects' values and the gaps are calculated by DFT, and not measured. The main ones are the hybrid HSE06's, with r²SCAN's beside them where those were obtained. The program is the DFT code, a plane-wave PAW code, at 420 eV, with one mean-value k-point in each supercell. In every functional the cell is held at r²SCAN's lattice, and the host's sites and the distances between them are r²SCAN's. At each charge r²SCAN relaxed many starts in the small cell (sites, bonds made or broken, spins and random moves), and the best of those in the main cell. HSE06 then relaxed the best few at the charges that might be stable, with further starts where a carrier might settle on one atom. In the main cell the lowest states' energies add r²SCAN's change from that k-point to a 2×2×2 mesh. Charged cells have Kumagai and Oba's correction (Phys. Rev. B 89, 195205), by our own code, with the static permittivity. Band edges are the perfect crystal's in the same functional, a hybrid's from a coarse mesh plus r²SCAN's change to a fine one, and they aren't shifted to the measured gap. As a check of the size, r²SCAN's lowest structures were relaxed again in the large cell. There is no spin–orbit coupling, dispersion term or vibrational energy. Each run's spin is collinear and fixed. Open shells with no net spin were tried only on dangling bonds in a covalent crystal, or where some moments had turned over by themselves. Holes on separate anions were mostly tried only with parallel spins, so their net spin is undecided.", "known_error": "Against 60 measured levels of pairs, most of them in Si and none a deep one in an oxide, this method's HSE06 missed by 0.09 eV on average and by at most 0.42, so close levels or spins may be in the wrong order, and 14 of the 60 came out metastable or at or beyond a band's edge. Against 18 measured binding energies HSE06 missed by 0.21 eV on average and by at most 0.74, nearly always binding too strongly. Other functionals' values weren't checked against measurements. Levels in wide-gap oxides and nitrides are probably less sure, since they move with the share of exact exchange. The large cell moved about 95% of r²SCAN's levels and bindings by 0.09 eV or less, though it tends to move a layered host's further. Searching 61 defects again, with three times the random moves, found a lower state in HSE06 for 5 of them, by 0.2 to 0.5 eV, and at 7 of 183 stable charges.", "definitions": "The two parts are nearest neighbours of their kinds of site, and an interstitial lies beside its partner or on an atom beside it. A binding energy is the separate parts' energy less the pair's, so it's positive where they attract. At a fixed charge the parts share it in the cheapest way that their counted states allow, which may leave a hole (h⁺) or an electron (e⁻) to the crystal. At a given Fermi level each has its own stable charge, and electrons come and go at that level. A neutral defect is the lowest of its neutral state and its charged ones with their carriers given to the crystal, at the band's edge or self-trapped. Each charge has the lowest sites, shape and spin that were found for it, so a level may join states on unlike sites. Levels are thermodynamic. Stable charges, structures and unlabelled values are HSE06's. A level at or just beyond an edge is of a localised state, and may lie inside the real gap, above all where HSE06's is too narrow. Another functional's values are for the same charges, from its own valence band, and may lie outside its own gap. They're left out where no such state was obtained in it, or its lowest isn't counted. A state isn't counted if a carrier has over 30% of its weight spread on the far half of the atoms, so shallow, hydrogen-like levels are missing, and such a donor or acceptor shows as charged across the gap. Nor is one in which the host breaks down at an extreme charge, by joining its anions with more holes than the parts bring or by further atoms leaving their sites, though most that have a milder charge's shape do count, as do most pairs with v_O at +2. Such states weren't searched in full. A state's energy is its cell's less the perfect cell's, with its electrons exchanged at the valence band's top and no reservoir for its atoms. Its nearest atoms are in Å from its middle. An atom's moment is the spin in its share of the cell, which can be a neighbour's dangling bond's. A small v is a vacancy.", "notes_with_values_in_HSE06_unless_they_name_another_method": ["Some of these results are doubtful; see the notes after them."], "band_gap_eV": {"HSE06": 1.35, "r2SCAN": 0.96}, "binding_energies": {"at_fixed_charge": [{"reaction": "Si_As(-1) + v_Ga(0) + h⁺ → Si_As–v_Ga(0)", "binding_eV": {"HSE06": 1.2}}, {"reaction": "Si_As(-1) + v_Ga(-1) → Si_As–v_Ga(-2)", "binding_eV": {"HSE06": 0.36, "r2SCAN": 0.18, "r2SCAN_in_the_large_cell": 0.2}}, {"reaction": "Si_As(-1) + v_Ga(-2) → Si_As–v_Ga(-3)", "binding_eV": {"HSE06": -0.31, "r2SCAN": -0.35, "r2SCAN_in_the_large_cell": -0.37}}], "by_fermi_level_in_HSE06": [{"fermi_level": "the valence band's top", "reaction": "Si_As(-1) + v_Ga(0) → Si_As–v_Ga(0) + e⁻", "doubt": "Undecided, since in HSE06 it would move by +1.0 eV with the rearranged states that aren't counted.", "binding_eV": {"HSE06": 1.2}}, {"fermi_level": "mid-gap", "reaction": "Si_As(-1) + v_Ga(-2) → Si_As–v_Ga(-2) + e⁻", "binding_eV": {"HSE06": 0.15}}, {"fermi_level": "the conduction band's bottom", "reaction": "Si_As(-1) + v_Ga(-3) → Si_As–v_Ga(-3) + e⁻", "binding_eV": {"HSE06": -0.96}}], "between_neutral_defects_in_HSE06": {"binding_eV": {"HSE06": 1.2}, "with_their_carriers_in_the_crystal": ["Si_As(-1)"]}}, "stable_charges_in_HSE06": [0, -2, -3], "charge_transition_levels": [{"transition": "(0/-2)", "above_valence_band_eV": {"HSE06": 0.55, "r2SCAN": 0.29, "r2SCAN_in_the_large_cell": 0.28}, "below_conduction_band_in_HSE06_eV": 0.8}, {"transition": "(-2/-3)", "above_valence_band_eV": {"HSE06": 1.13, "r2SCAN": 0.89, "r2SCAN_in_the_large_cell": 0.9}, "below_conduction_band_in_HSE06_eV": 0.22}], "levels_of_metastable_charges_between": [{"transition": "(0/-1)", "above_valence_band_eV": {"HSE06": 0.66, "r2SCAN": 0.27}, "below_conduction_band_in_HSE06_eV": 0.69}, {"transition": "(-1/-2)", "above_valence_band_eV": {"HSE06": 0.45, "r2SCAN": 0.31}, "below_conduction_band_in_HSE06_eV": 0.9}], "parts_alone": {"Si_As": {"stable_charges_in_HSE06": [-1], "charge_transition_levels": []}, "v_Ga": {"stable_charges_in_HSE06": [0, -1, -2, -3], "charge_transition_levels": [{"transition": "(0/-1)", "above_valence_band_eV": {"HSE06": 0.27}, "below_conduction_band_in_HSE06_eV": 1.08}, {"transition": "(-1/-2)", "above_valence_band_eV": {"HSE06": 0.46, "r2SCAN": 0.35, "r2SCAN_in_the_large_cell": 0.33}, "below_conduction_band_in_HSE06_eV": 0.89}, {"transition": "(-2/-3)", "above_valence_band_eV": {"HSE06": 0.69, "r2SCAN": 0.54, "r2SCAN_in_the_large_cell": 0.55}, "below_conduction_band_in_HSE06_eV": 0.66}]}}, "states": [{"method": "HSE06, with r²SCAN's change to the finer mesh in its energy", "charge": 0, "stable_for_fermi_levels_eV": [0.0, 0.55], "net_spin_μB": 0, "structure": "One Si lies between the sites, with 3 As at 2.46 to 2.85 Å and 2 Ga at 2.65 to 2.73 Å. A 4-fold site of Ga is empty, 1.06 Å from the Si. A 4-fold site of As is empty, 1.52 Å from the Si. The two empty sites are 2.45 Å apart.", "energy_eV": {"HSE06": 8009.359}, "of_which_Kumagai_Oba_correction_eV": 0, "nearest_atoms": ["Si 0.12 0.16 0.24", "Ga 1.68 0.72 -1.93", "As -1.91 -0.73 1.79", "As -1.96 1.86 -0.73", "Ga 1.72 -1.89 0.73", "As 0.74 1.89 1.87", "Ga -1.04 -2.48 -2.53"], "next_state_found": {"method": "HSE06", "higher_by_eV": {"HSE06": 0.53}, "net_spin_μB": 2, "structure": "One Si lies on a 4-fold site of As, with 3 Ga at 2.40 Å. A 4-fold site of Ga is empty, 2.67 Å from the Si. Its largest moments, in μB, are 0.52 on As, 0.31 on As and 0.31 on As."}}, {"method": "HSE06, with r²SCAN's change to the finer mesh in its energy", "charge": -1, "stable_for_fermi_levels_eV": null, "net_spin_μB": 1, "structure": "One Si lies on a 4-fold site of As, with 3 Ga at 2.40 Å. A 4-fold site of Ga is empty, 2.63 Å from the Si. Its largest moments, in μB, are 0.58 on As.", "energy_eV": {"HSE06": 8010.018}, "of_which_Kumagai_Oba_correction_eV": 0.165}, {"method": "HSE06, with r²SCAN's change to the finer mesh in its energy", "charge": -2, "stable_for_fermi_levels_eV": [0.55, 1.13], "net_spin_μB": 0, "structure": "One Si lies on a 4-fold site of As, with 3 Ga at 2.41 Å. A 4-fold site of Ga is empty, 2.52 Å from the Si.", "energy_eV": {"HSE06": 8010.464}, "of_which_Kumagai_Oba_correction_eV": 0.492, "nearest_atoms": ["Si 0.73 0.73 0.73", "As -1.93 0.57 -1.93", "As 0.59 -1.92 -1.94", "As -1.94 -1.92 0.59", "Ga 2.04 -0.80 2.04", "Ga -0.82 2.03 2.03", "Ga 2.03 2.03 -0.82"], "next_state_found": {"method": "HSE06", "higher_by_eV": {"HSE06": 0.49}, "net_spin_μB": 2, "structure": "One Si lies on a 4-fold site of As, with 3 Ga at 2.39 Å. A 4-fold site of Ga is empty, 2.31 Å from the Si. Its largest moments, in μB, are 0.60 on Si, 0.27 on As and 0.25 on As."}}, {"method": "HSE06, with r²SCAN's change to the finer mesh in its energy", "charge": -3, "stable_for_fermi_levels_eV": [1.13, 1.35], "net_spin_μB": 1, "structure": "One Si lies on a 4-fold site of As, with 3 Ga at 2.38 Å. A 4-fold site of Ga is empty, 2.32 Å from the Si. Its largest moments, in μB, are 0.58 on Si.", "energy_eV": {"HSE06": 8011.596}, "of_which_Kumagai_Oba_correction_eV": 0.99, "nearest_atoms": ["Si 0.67 0.67 0.67", "As -1.88 0.60 -1.88", "As 0.61 -1.89 -1.90", "As -1.90 -1.89 0.61", "Ga -0.66 2.06 2.07", "Ga 2.07 2.06 -0.66", "Ga 2.07 -0.66 2.07"]}, {"method": "HSE06, with r²SCAN's change to the finer mesh in its energy", "charge": -4, "stable_for_fermi_levels_eV": null, "net_spin_μB": 0, "structure": "One Si lies 0.51 Å from a 4-fold site of As, with 3 Ga at 2.39 Å. A 4-fold site of Ga is empty, 1.95 Å from the Si.", "energy_eV": {"HSE06": 8013.426}, "of_which_Kumagai_Oba_correction_eV": 1.645}], "search": {"charges_tried": [-6, -5, -4, -3, -2, -1, 0, 1, 2], "r2SCAN_relaxations_in_the_small_cell": 356, "r2SCAN_relaxations_in_the_main_cell": 86, "HSE06_relaxations": 17}, "host_crystal": {"lattice": "relaxed in r²SCAN", "primitive_cell_Å": ["2.8335 -2.8335 0.0000", "-2.8335 0.0000 -2.8333", "2.8335 2.8335 0.0000"], "atoms_Å": ["Ga 0.0000 0.0000 0.0000", "As 1.4167 -1.4167 -1.4167"], "static_permittivity_in_r2SCAN_xx_yy_zz": [13.6, 13.6, 13.6], "supercells": {"small": {"atoms": 64, "nearest_image_Å": 11.3}, "main": {"atoms": 216, "nearest_image_Å": 17.0, "matrix": [[3, 6, 3], [3, 0, 3], [3, 0, -3]], "k_point": [0.23, -0.23, -0.25]}, "large": {"atoms": 440, "nearest_image_Å": 23.7}}}, "notes_on_the_results": {"notes_with_values_in_HSE06_unless_they_name_another_method": ["Si_As–v_Ga(0) is metastable: in r²SCAN the same atoms are 0.54 eV lower as another defect, which isn't counted and wasn't itself searched. There: One Si lies on a 4-fold site of Ga, with 3 As at 2.45 to 2.46 Å. A 4-fold site of As is empty, 2.21 Å from the Si. Of the host's other atoms, these have drawn together: Ga–Ga from 4.01 to 2.77 Å.", "In HSE06, for Fermi levels from 0.00 to 0.69 eV, the atoms of Si_As–v_Ga are lowest at the charge +1, by up to 0.97 eV, with an atom on or near another's site. That is taken as another defect and isn't counted, so the charges that are given as stable there are only metastable. There: One Si lies 0.32 Å from a 4-fold site of Ga, with 3 As at 2.45 Å. A 4-fold site of As is empty, 2.14 Å from the Si. Its largest moments, in μB, are 0.37 on Ga and 0.10 on Si.", "In r²SCAN, at some Fermi levels, the atoms of Si_As–v_Ga are lower as another defect of charge +2, which isn't counted. There: One Si lies 0.33 Å from a 4-fold site of Ga, with 3 As at 2.45 Å. A 4-fold site of As is empty, 2.13 Å from the Si.", "v_Ga(0) has another spin within 0.1 eV, so its spin is undecided.", "In r²SCAN, at some Fermi levels, the atoms of v_Ga are lower as another defect of charge +1, which isn't counted. There: One As lies on a 4-fold site of Ga, with 3 As at 2.49 Å. A 4-fold site of As is empty, 2.30 Å from the As."]}, "run_times": ["search of many r²SCAN relaxations, four at a time, in the small cell, 14 runs (63 to 64 atoms): 625 to 2,270 s each on 16 vCPUs (AMD EPYC, Intel Xeon).", "r²SCAN relaxation, in the main cell: 72 s on 32 vCPUs (AMD EPYC).", "r²SCAN relaxation, in the main cell, 87 runs: 7 to 23 s each on one H100.", "HSE06 band edges, in the primitive cell (2 atoms): 15 s on 32 vCPUs (AMD EPYC).", "r²SCAN band edges, in the primitive cell, 2 runs (2 atoms): 6 to 25 s each on 32 vCPUs (AMD EPYC).", "HSE06 relaxation, in the main cell, 18 runs: 16 to 94 s each on one H100.", "r²SCAN single point, in the main cell on 2×2×2 k-points: 273 s on 32 vCPUs (AMD EPYC).", "r²SCAN single point, in the main cell on 2×2×2 k-points, 17 runs: 10 to 20 s each on one H100.", "r²SCAN single point, in the main cell, 6 runs: 5 to 8 s each on one H100.", "r²SCAN relaxation, in the large cell, 5 runs: 14 to 37 s each on one H100."]}